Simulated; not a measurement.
{"title": "On bare MgO(100), one Mg atom takes 1 hfac", "sort": "removal by an acid", "process": "A model of a step in thermal atomic layer etching. Materials and reagents are varied systematically, so this pair needn't be a known or workable etch.", "surface": "bare MgO(100). The reacting atom is one of the top Mg atoms, chosen for its low coordination. It starts with 5 O as neighbours.", "notation": "Each energy is that of its equation's right side less the left, so it's negative where energy is released. What isn't in square brackets is a gas. hfac is hexafluoroacetylacetonate.", "series": [{"series": "On oxides, a metal atom takes 1 hfac", "what_changes": "the surface", "here": "bare MgO(100)"}, {"series": "On the (100) face of a rock-salt oxide, a metal atom takes 1 hfac", "what_changes": "the compound", "here": "MgO"}, {"series": "On bare MgO(100), one Mg atom takes 1 of an anionic ligand", "what_changes": "the ligand", "here": "hfac"}, {"series": "On bare MgO(100), one Mg atom takes one hfac after another", "what_changes": "their number", "here": 1}], "method": {"slab": "The slab was cut from the bulk crystal, with 3 planes, of which the lowest is held. Its back is bare and relaxed. For this record DFT relaxed all but the 32 held atoms of the slab's 96 (Mg₄₈O₄₈), in a periodic cell of 11.87 by 11.87 Å at 90° (1.41 nm²) that is 25 Å high.", "dft": "Plane-wave PAW DFT in our DFT code, with a cutoff of 570 eV (around which the plane waves fade out), the Γ point alone, Gaussian smearing of 0.02 eV and a dipole correction. Each gas is one molecule in a box, at the same cutoff. Structures were converged on r²SCAN+rVV10's own forces, to 0.03 eV/Å unless a doubt says otherwise, by our optimiser, in which a learned potential only chooses the next point. Each energy is then a single point with a search for lower electronic states, magnetic ones included. The values in HSE06-D3(BJ), rev-vdW-DF2, RPBE and ωB97M-V are such single points on r²SCAN+rVV10's structures, and not those methods' own minima or saddles. RPBE has no dispersion term, so can put a state that dispersion binds, as it does a large adsorbed molecule, far too high.", "search": "Each changed surface was searched with the potential PET-MAD-S 1.6, learned from r²SCAN without spin, with D3(BJ) added, in 432 relaxations from random starts, short hot dynamics, ligands placed anew, hops of anions and hops of protons. Only forms in which every ligand is whole and bonded to the reacting atom, and no other metal atom has moved by over 1.6 Å, were counted. Those counts include a deeper search, from new starts and with more moves of anions, for the surface with 1 hfac on its Mg atom and 1 H on its O atoms. Molecules' shapes and spins were searched with the learned potential OrbMol-v2. DFT relaxed the lowest one or few of each, and its own lowest is given. A lower form may exist."}, "known_errors": ["This sort missed our check against whether acetylacetone etches oxide powders continuously, a little or not at all, which tests only an order. Over 9 cases, the energy of an atom's whole removal from one flat face in r²SCAN+rVV10 put 7 of 20 like pairs (35%) in the measured order, where the mark was 75% and chance gives 50%. So these energies alone don't tell which oxides an acid etches. No other acid was tested. Split afterwards, 4 of 6 pairs of one valence were right, but only 3 of the other 14. The likely reason is that these energies lack the entropy of the gas that is used up, and so favour a metal that takes more ligands.", "A search with twice the effort and another seed led DFT to a form of one of the changed surfaces over 0.1 eV lower in 11 of 46 repeated cases (by up to 1.33 eV). Those repeats were made without any deeper search. On halides, slabs with 1.5 to 2.1 times the atoms changed 12 cases' energies by 0.076 eV on average (2.1% of their mean size), and by at most 0.22. VASP, on the same structures and where it found the same total moments, changed 26 cases' energies by 0.035 eV on average (1.3% of their mean size), and by at most 0.18. A finer k-mesh changed 24 cases' energies by 0.007 eV on average (0.2% of their mean size), and by at most 0.08.", "With two or more ligands on the atom, one search alone can miss a far lower form. ", "Molecules and crystals passed our check of the changes between like cases, against measured or tabulated enthalpies, which include the vibrations that these energies lack. r²SCAN+rVV10's mean errors, with their shares of the enthalpies' mean size, were 0.17 eV (5%) for 19 sublimations of halides, 0.10 eV (9%) for 13 gaseous dimers and adducts, 0.31 eV (33%) for 9 gas reactions that each exchange two to four F for Cl (half of it from InF₃ alone) and 0.33 eV (35%) for 4 reactions that form gaseous acetylacetonates. In the first two groups its values mostly lie above the enthalpies. On r²SCAN+rVV10's structures the four shares were 4, 8, 50 and 52% in HSE06-D3(BJ); 11, 10, 39 and 46% in rev-vdW-DF2; 43, 42, 41 and 53% in RPBE; 4, 5, 35 and 24% in ωB97M-V.", "Energies are electronic ones, extrapolated to no smearing, with no zero-point, thermal or entropy terms and no spin–orbit coupling. They hold for this slab and coverage, and the slab's size wasn't varied for this case.", "These are differences between minima. No barrier was calculated, nor any decomposition of the ligands, and each gas is the one written molecule, though some would condense or form larger ones."], "values": [{"quantity": "energy to take up the last ligand from its acid", "definition": "[the starting surface] + Hhfac → [the surface with 1 hfac on its Mg atom and 1 H on its O atoms]", "eV": {"r²SCAN+rVV10": -2.21, "HSE06-D3(BJ)": -2.11, "rev-vdW-DF2": -1.67, "RPBE": -0.18, "ωB97M-V": -2.17}, "agreement": "The 4 methods with dispersion agree on the sign, and span 0.54 eV, or 24% of r²SCAN+rVV10's value. RPBE, without dispersion, has the same sign as r²SCAN+rVV10."}], "states": {"about": "All of these are r²SCAN+rVV10's, unless a key names another method. An atom's number is its place in the cell, and a bonded neighbour is any atom within about 1.3 times the sum of the covalent radii. A slab's gap and edges are those of the whole thin slab at its k-points, surface states and underside included, so they aren't the material's own. The dipole is the whole cell's, and is positive where its positive end is on top. Numbers differ from state to state. Positions are those of the reacting atom, its ligands and their bonded neighbours, or of the atoms around a vacancy, with the vacuum along +z.", "each": [{"state": "the starting surface", "formula": "Mg₄₈O₄₈", "bonded_neighbours_Å": {"Mg74": "O58 2.08, O90 2.10, O89 2.10, O85 2.10, O86 2.10"}, "bonds_that_tie_it_to_the_surface_Å": {"Mg74": [2.08, 2.1, 2.1, 2.1, 2.1]}, "bader_charges_e": {"Mg74": 1.74}, "gap_eV": {"r²SCAN+rVV10": 4.09, "HSE06-D3(BJ)": 4.89}, "band_edges_from_the_vacuum_eV": {"r²SCAN+rVV10": {"highest_filled": -5.45, "lowest_empty": -1.36}, "HSE06-D3(BJ)": {"highest_filled": -6.1, "lowest_empty": -1.22}}, "dipole_e_Å": 0.0, "positions_Å": "O58 5.91 2.96 8.12; Mg74 5.91 2.96 10.20; O85 4.43 1.48 10.24; O86 4.43 4.44 10.24; O89 7.40 1.48 10.24; O90 7.40 4.44 10.24"}, {"state": "the surface with 1 hfac on its Mg atom and 1 H on its O atoms", "formula": "Mg₄₈C₅H₂O₅₀F₆", "other_starts_relaxed_by_dft_lie_higher_by_eV": [0.17, 0.32], "bonded_neighbours_Å": {"Mg74": "O89 2.02, O90 2.10, O85 2.12, O58 2.17, O86 2.20, O109 2.25", "H111": "O86 0.98"}, "bonds_that_tie_it_to_the_surface_Å": {"Mg74": [2.02, 2.1, 2.12, 2.17, 2.2]}, "ligands'_bonds_to_metal_atoms_Å": ["hfac: O97–Mg71 2.24, O109–Mg74 2.25"], "rise_from_its_starting_place_Å": 0.11, "bader_charges_e": {"Mg74": 1.75, "O97": -1.25, "O109": -1.25, "sum over the ligands": -1.05}, "gap_eV": {"r²SCAN+rVV10": 2.65, "HSE06-D3(BJ)": 3.73}, "band_edges_from_the_vacuum_eV": {"r²SCAN+rVV10": {"highest_filled": -5.96, "lowest_empty": -3.31}, "HSE06-D3(BJ)": {"highest_filled": -6.66, "lowest_empty": -2.93}}, "dipole_e_Å": -0.39, "positions_Å": "O58 5.90 2.97 8.15; Mg66 -0.04 2.95 10.22; Mg67 -0.03 5.93 10.23; Mg69 2.94 -0.03 10.22; Mg71 2.88 6.00 10.31; Mg73 5.92 -0.02 10.23; Mg74 5.99 2.89 10.31; O85 4.41 1.48 10.21; O86 4.45 4.46 10.28; O89 7.42 1.46 10.23; O90 7.39 4.46 10.24; O97 3.14 5.32 12.43; C98 2.50 4.30 12.76; C99 1.01 4.49 13.14; F100 0.49 5.63 12.64; F101 0.88 4.55 14.47; F102 0.22 3.47 12.72; C103 2.96 2.97 12.91; C104 4.29 2.52 12.76; C105 4.48 1.02 13.14; F106 4.54 0.89 14.47; F107 3.46 0.24 12.72; F108 5.62 0.51 12.64; O109 5.31 3.15 12.43; H110 2.23 2.24 13.22; H111 4.47 4.48 11.26"}, {"state": "Hhfac", "formula": "C₅H₂O₂F₆", "bonded_neighbours_Å": {"H1": "O14 1.01"}, "bader_charges_e": {"H1": 0.65, "O14": -1.16}}]}, "run_times": ["r²SCAN+rVV10 relaxation in our DFT code, with the learned potential PET-MAD choosing the steps, 4 runs (96 to 111 atoms): 31 to 109 s each on 16 vCPUs (AMD EPYC, Intel Xeon).", "r²SCAN+rVV10 single point in our DFT code, with a search for lower electronic states, 4 runs (96 to 111 atoms): 44 to 123 s each on 16 vCPUs (AMD EPYC, Intel Xeon).", "search for low forms with the learned potential PET-MAD and D3(BJ), 4 runs (97 to 111 atoms): 970 to 1,930 s each on 16 vCPUs (AMD EPYC, Intel Xeon).", "search for low forms with the learned potential PET-MAD and D3(BJ) (96 atoms): 1,757 s on 32 vCPUs (AMD EPYC).", "rev-vdW-DF2 single point in our DFT code, with a search for lower electronic states, 2 runs (96 to 111 atoms): 24 to 103 s each on 16 vCPUs (AMD EPYC, Intel Xeon).", "RPBE single point in our DFT code, with a search for lower electronic states, 2 runs (96 to 111 atoms): 19 to 43 s each on 16 vCPUs (AMD EPYC).", "HSE06-D3(BJ) single point in our DFT code, with a search for lower electronic states (96 atoms): 13 s on one H100.", "ωB97M-V single point in our DFT code, with a search for lower electronic states, 2 runs (96 to 111 atoms): 21 to 32 s each on one H200.", "HSE06-D3(BJ) single point in our DFT code, with a search for lower electronic states (111 atoms): 15 s on one H200.", "search for a molecule's low forms with the learned potential OrbMol-v2 (15 atoms): 82 s on 8 vCPUs (AMD EPYC).", "r²SCAN+rVV10 relaxation of a molecule in our DFT code, with the learned potential OrbMol-v2 choosing the steps (15 atoms): 27 s on 16 vCPUs (AMD EPYC).", "r²SCAN+rVV10 single point of a molecule in our DFT code, with a search for lower electronic states (15 atoms): 29 s on 16 vCPUs (AMD EPYC).", "rev-vdW-DF2 single point of a molecule in our DFT code, with a search for lower electronic states (15 atoms): 20 s on 16 vCPUs (AMD EPYC).", "RPBE single point of a molecule in our DFT code, with a search for lower electronic states (15 atoms): 13 s on 16 vCPUs (AMD EPYC).", "HSE06-D3(BJ) single point of a molecule in our DFT code, with a search for lower electronic states (15 atoms): 19 s on one H200.", "ωB97M-V single point of a molecule in our DFT code, with a search for lower electronic states (15 atoms): 22 s on one H200."]}